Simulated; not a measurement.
{"series": "Permittivity and gap: rutile TiO₂ with 1 Ge for Ti in 8 formula units, as a (101) film clamped to the lattice of an electrode", "what_changes": "the electrode", "about": "These values are gathered from the members' own records, and the series may have further members that aren't given here. A pair of members is compared in the methods that have both. The methods disagree on it if two put it in opposite orders, each by more than any stated margin, and it's otherwise too close to tell if one is within that margin. Signs are counted likewise. A percentage is null where the mean size is within the margin. Agreement between methods doesn't show that they're right.", "quantities": [{"quantity": "1000 over the static permittivity normal to the film", "methods_and_checks": ["DFT in VASP at 0 K, in small ordered cells, from structures that the learned potential PET-MAD proposed. Each functional has its own relaxations. A ferroelectric cell's permittivity is that of one frozen domain. So a dopant or strain that makes it more polar can lower it here, and yet raise it at room temperature, by bringing the Curie point nearer. No such permittivity has a check against measurements. Of the checks against measurements that bear on such cells, r²SCAN+rVV10 passed 1 and missed 4, as the members' records say. It missed the check of changes with doping and alloying. A doped cell is one arrangement in one shape of cell, either of which can decide the sign of a change. Undoped rutile TiO₂ is much too soft here. Its permittivity in r²SCAN+rVV10 is about 270 along a and 440 along c, against a measured 90 and 167 at room temperature, and 115 and 251 at 4 K (Samara and Peercy). So it probably turns polar too readily with strain or dopants. In PBEsol even the stress-free crystal distorts, by its vibration at (½, ½, ¼), which the real one doesn't."], "members": [{"member": "IrO₂", "r²SCAN+rVV10": 6.8, "PBEsol": 5.6, "LDA": 6.8}, {"member": "MoO₂", "note": "By formal charges, its ions' shifts give a polarisation in µC/cm² of 2.9 in r²SCAN+rVV10, 2.9 in PBEsol and 3.6 in the LDA. Its own record lists a doubt.", "r²SCAN+rVV10": 11.3, "PBEsol": 10.7, "LDA": 9.4}, {"member": "RuO₂", "r²SCAN+rVV10": 6.8, "PBEsol": 5.7, "LDA": 6.9}, {"member": "SnO₂", "note": "By formal charges, its ions' shifts give a polarisation in µC/cm² of 19.7 in r²SCAN+rVV10, 23.6 in PBEsol and 19.4 in the LDA. Its own record lists a doubt.", "r²SCAN+rVV10": 13.8, "PBEsol": 14.9, "LDA": 14.0}], "agreement": {"margin": 0.4, "all methods": {"on_each_member's_sign": {"agree": 4, "disagree": 0}, "on_each_pair's_order": {"agree": 5, "disagree": 0, "too_close_to_tell": 1}}, "PBEsol against r²SCAN+rVV10": {"on_each_member's_sign": {"agree": 4, "disagree": 0}, "on_each_pair's_order": {"agree": 5, "disagree": 0, "too_close_to_tell": 1}, "mean_difference": -0.45, "mean_absolute_difference_as_percent_of_the_mean_size": 10.3, "mean_absolute_difference_in_changes_between_members_as_percent_of_their_mean_size": 29.0}, "LDA against r²SCAN+rVV10": {"on_each_member's_sign": {"agree": 4, "disagree": 0}, "on_each_pair's_order": {"agree": 5, "disagree": 0, "too_close_to_tell": 1}, "mean_difference": -0.4, "mean_absolute_difference_as_percent_of_the_mean_size": 5.7, "mean_absolute_difference_in_changes_between_members_as_percent_of_their_mean_size": 25.1}}}, {"quantity": "1000 over the mean static permittivity", "methods_and_checks": ["DFT in VASP at 0 K, in small ordered cells, from structures that the learned potential PET-MAD proposed. Each functional has its own relaxations. A ferroelectric cell's permittivity is that of one frozen domain. So a dopant or strain that makes it more polar can lower it here, and yet raise it at room temperature, by bringing the Curie point nearer. No such permittivity has a check against measurements. Of the checks against measurements that bear on such cells, r²SCAN+rVV10 passed 1 and missed 4, as the members' records say. It missed the check of changes with doping and alloying. A doped cell is one arrangement in one shape of cell, either of which can decide the sign of a change. Undoped rutile TiO₂ is much too soft here. Its permittivity in r²SCAN+rVV10 is about 270 along a and 440 along c, against a measured 90 and 167 at room temperature, and 115 and 251 at 4 K (Samara and Peercy). So it probably turns polar too readily with strain or dopants. In PBEsol even the stress-free crystal distorts, by its vibration at (½, ½, ¼), which the real one doesn't."], "members": [{"member": "IrO₂", "r²SCAN+rVV10": 7.5, "PBEsol": 6.9, "LDA": 7.3}, {"member": "MoO₂", "note": "By formal charges, its ions' shifts give a polarisation in µC/cm² of 2.9 in r²SCAN+rVV10, 2.9 in PBEsol and 3.6 in the LDA. Its own record lists a doubt.", "r²SCAN+rVV10": 9.9, "PBEsol": 10.4, "LDA": 7.4}, {"member": "RuO₂", "r²SCAN+rVV10": 7.8, "PBEsol": 7.3, "LDA": 7.7}, {"member": "SnO₂", "note": "By formal charges, its ions' shifts give a polarisation in µC/cm² of 19.7 in r²SCAN+rVV10, 23.6 in PBEsol and 19.4 in the LDA. Its own record lists a doubt.", "r²SCAN+rVV10": 14.5, "PBEsol": 17.9, "LDA": 14.7}], "agreement": {"margin": 0.4, "all methods": {"on_each_member's_sign": {"agree": 4, "disagree": 0}, "on_each_pair's_order": {"agree": 3, "disagree": 0, "too_close_to_tell": 3}}, "PBEsol against r²SCAN+rVV10": {"on_each_member's_sign": {"agree": 4, "disagree": 0}, "on_each_pair's_order": {"agree": 5, "disagree": 0, "too_close_to_tell": 1}, "mean_difference": 0.7, "mean_absolute_difference_as_percent_of_the_mean_size": 12.6, "mean_absolute_difference_in_changes_between_members_as_percent_of_their_mean_size": 56.3}, "LDA against r²SCAN+rVV10": {"on_each_member's_sign": {"agree": 4, "disagree": 0}, "on_each_pair's_order": {"agree": 3, "disagree": 0, "too_close_to_tell": 3}, "mean_difference": -0.65, "mean_absolute_difference_as_percent_of_the_mean_size": 7.6, "mean_absolute_difference_in_changes_between_members_as_percent_of_their_mean_size": 35.5}}}, {"quantity": "the permittivity between fields of ±1 MV/cm normal to the film", "methods_and_checks": ["DFT in VASP at 0 K, in small ordered cells, from structures that the learned potential PET-MAD proposed. Each functional has its own relaxations. Of the checks against measurements that bear on such cells, r²SCAN+rVV10 passed none and missed 1, as the members' records say. A doped cell is one arrangement in one shape of cell, either of which can decide the sign of a change."], "members": [{"member": "IrO₂", "r²SCAN+rVV10": 145.0, "PBEsol": 158.0, "LDA": 164.0}, {"member": "MoO₂", "note": "Its own record lists a doubt.", "r²SCAN+rVV10": 87.9, "PBEsol": 93.7, "LDA": 107.0}, {"member": "RuO₂", "r²SCAN+rVV10": 170.0, "PBEsol": 159.0, "LDA": 162.0}, {"member": "SnO₂", "note": "Its own record lists a doubt.", "r²SCAN+rVV10": 72.1, "PBEsol": 67.5, "LDA": 71.3}], "agreement": {"margin": 4.8, "all methods": {"on_each_member's_sign": {"agree": 4, "disagree": 0}, "on_each_pair's_order": {"agree": 5, "disagree": 0, "too_close_to_tell": 1}}, "PBEsol against r²SCAN+rVV10": {"on_each_member's_sign": {"agree": 4, "disagree": 0}, "on_each_pair's_order": {"agree": 5, "disagree": 0, "too_close_to_tell": 1}, "mean_difference": 0.8, "mean_absolute_difference_as_percent_of_the_mean_size": 7.2, "mean_absolute_difference_in_changes_between_members_as_percent_of_their_mean_size": 23.5}, "LDA against r²SCAN+rVV10": {"on_each_member's_sign": {"agree": 4, "disagree": 0}, "on_each_pair's_order": {"agree": 5, "disagree": 0, "too_close_to_tell": 1}, "mean_difference": 7.32, "mean_absolute_difference_as_percent_of_the_mean_size": 9.9, "mean_absolute_difference_in_changes_between_members_as_percent_of_their_mean_size": 28.8}}}, {"quantity": "the gap, in eV", "methods_and_checks": ["DFT in VASP at 0 K, in small ordered cells, from structures that the learned potential PET-MAD proposed. Each functional has its own relaxations, but for the hybrids and any G₀W₀, which are on the r²SCAN+rVV10 structures. Of the checks against measurements that bear on such cells, HSE06 passed 1 and missed none, as the members' records say. A doped cell is one arrangement in one shape of cell, either of which can decide the sign of a change."], "members": [{"member": "IrO₂", "r²SCAN+rVV10": 2.26, "PBEsol": 1.9, "LDA": 1.83, "HSE06": 3.49, "dielectric-dependent hybrid": 3.15}, {"member": "MoO₂", "note": "Its own record lists a doubt.", "r²SCAN+rVV10": 2.48, "PBEsol": 2.14, "LDA": 2.05, "HSE06": 3.7, "dielectric-dependent hybrid": 3.51}, {"member": "RuO₂", "r²SCAN+rVV10": 2.26, "PBEsol": 1.9, "LDA": 1.84, "HSE06": 3.5, "dielectric-dependent hybrid": 3.15}, {"member": "SnO₂", "note": "Its own record lists a doubt.", "r²SCAN+rVV10": 2.51, "PBEsol": 2.23, "LDA": 2.07, "HSE06": 3.71, "dielectric-dependent hybrid": 3.53}], "agreement": {"margin": 0.02, "all methods": {"on_each_member's_sign": {"agree": 4, "disagree": 0}, "on_each_pair's_order": {"agree": 4, "disagree": 0, "too_close_to_tell": 2}}, "PBEsol against r²SCAN+rVV10": {"on_each_member's_sign": {"agree": 4, "disagree": 0}, "on_each_pair's_order": {"agree": 5, "disagree": 0, "too_close_to_tell": 1}, "mean_difference": -0.335, "mean_absolute_difference_as_percent_of_the_mean_size": 14.1, "mean_absolute_difference_in_changes_between_members_as_percent_of_their_mean_size": 26.8}, "LDA against r²SCAN+rVV10": {"on_each_member's_sign": {"agree": 4, "disagree": 0}, "on_each_pair's_order": {"agree": 4, "disagree": 0, "too_close_to_tell": 2}, "mean_difference": -0.43, "mean_absolute_difference_as_percent_of_the_mean_size": 18.1, "mean_absolute_difference_in_changes_between_members_as_percent_of_their_mean_size": 6.2}, "HSE06 against r²SCAN+rVV10": {"on_each_member's_sign": {"agree": 4, "disagree": 0}, "on_each_pair's_order": {"agree": 4, "disagree": 0, "too_close_to_tell": 2}, "mean_difference": 1.22, "mean_absolute_difference_as_percent_of_the_mean_size": 51.4, "mean_absolute_difference_in_changes_between_members_as_percent_of_their_mean_size": 13.4}, "dielectric-dependent hybrid against r²SCAN+rVV10": {"on_each_member's_sign": {"agree": 4, "disagree": 0}, "on_each_pair's_order": {"agree": 4, "disagree": 0, "too_close_to_tell": 2}, "mean_difference": 0.958, "mean_absolute_difference_as_percent_of_the_mean_size": 40.3, "mean_absolute_difference_in_changes_between_members_as_percent_of_their_mean_size": 56.7}}}]}